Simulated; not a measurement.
{"formula": "MnZrSe4", "space_group": "C2/m", "property": "magnetic moments under pressure", "method": {"name": "r²SCAN+rVV10, from cells of slightly less and more volume with the shape and atoms relaxed, at 0 K", "program": "dft", "known_error": "In our tests of r²SCAN on three strongly magnetic metals, the net moment's fall with pressure was within 12% of the measured one in two of them, but three times too small in YFe₂, and in 29 crystals whose d ln m/d ln V was 1 or more, another meta-GGA found no magnetic order in half, and typically differed by a factor of two in the rest."}, "notes": ["Its molecules, chains or layers are only weakly bound to one another, so the modulus, and any slope per GPa, is rough.", "The remaining notes are on the crystal's structure and ground state.", "Without a U, r²SCAN+rVV10 can turn an insulating sulfide or selenide with moments into a metal, as r²SCAN did GaV₄S₈ in our tests, though most such metals had no gap in HSE06 either.", "r²SCAN+rVV10 can give a metal moments that are too large, or that the real one lacks, and can choose the wrong order."], "values": {"log_moment_slope_with_log_volume": 0.2, "hydrostatic_bulk_modulus_GPa": 27.2}, "structure": {"cell": {"a": 13.603, "b": 3.686, "c": 6.288, "beta": 116.79}, "sites": [["Mn", "2a", 0, 0, 0], ["Zr", "2d", 0, 0.5, 0.5], ["Se", "4i", 0.1274, 0, 0.4416], ["Se", "4i", 0.3776, 0, 0.0262]], "relaxed_in": "r²SCAN+rVV10", "starting_structure": "a calculated one from the Alexandria database"}, "ground_state": {"method": "r²SCAN+rVV10", "program": "dft", "energy_above_hull_meV_per_atom": 81, "magnetic_order": "ferromagnetic"}, "notes_on_the_results": {"notes": ["With 2% less and more volume (steps of 0.02 in ln V), and the shape and atoms relaxed, in the same magnetic order, the pressure changes by +0.61 and −0.48 GPa, which is a bulk modulus of 27.2 GPa. Each 1% of volume changes a by 0.59%, b by 0.11% and c by 0.11%, and the angles too.", "The integral of the spin density's size, which is 0.72 μB per atom, changes by −0.48% when squeezed and by +0.30% when stretched, so d ln m/d ln V is 0.20. The net moment changes by +0.016 and −0.006 μB per formula unit."]}, "run_times": {"this_property": ["r²SCAN+rVV10 relaxation in a fixed cell, 9 runs (6 atoms, 648 k-points, spin-polarised): from 27 s to 57 s (both of those: 3 steps) on 16 vCPUs (Intel Xeon), summing to 5.9 min."]}}